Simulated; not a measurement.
{"formula": "BaC2", "space_group": "I4/mmm", "property": "relaxed structure and ground state", "method": {"name": "PBE0", "program": "dft", "in_general": "The crystal is relaxed with density functional theory in a plane-wave PAW code, using PBE0, a hybrid functional with a quarter of exact exchange, with spin. DFT starts from a learned potential's guess (PET-MAD or PET-OMat) where that lies near the starting structure, and from the starting structure too where the guess goes far. A few collinear magnetic orders are tried wherever a moment survives, and the relaxation keeps the starting symmetry unless such an order lowers it. All this is at 0 K, for perfectly ordered crystals, without zero-point energy, spin–orbit coupling, a Hubbard U or long-range dispersion forces. Here r²SCAN relaxes each crystal first and searches its magnetic orders. PBE0 then relaxes it again on a coarser k-mesh, and its energy is corrected to the usual mesh by the change that r²SCAN shows between the two. In HSE06, where we tested it, that leaves an error of about 2 meV per atom in an insulator, and up to 20 in a metal. Where both functionals give a crystal no moments and a gap of over 0.15 eV, and r²SCAN shows that the coarser mesh displaces its structure, that is corrected in the same way.", "caveats": ["Here k is in the reciprocal axes of the conventional cell. PBE0 is meant for wide gaps. In our tests, those that it put under 5 eV were 0.5 eV too wide on average, though ZnO's and AgCl's were a little too narrow."]}, "values": {"volume_Å3_per_atom": 23.03, "density_g_per_cm3": 3.88, "formation_energy_eV_per_atom": 0.001, "band_gap_eV": 3.6, "least_direct_gap_eV": 4.2, "magnetic_order": "none"}, "structure": {"cell": {"a": 4.376, "c": 7.216}, "sites": [["Ba", "2a", 0, 0, 0], ["C", "4e", 0, 0, 0.4133]], "relaxed_in": "PBE0", "starting_structure": "a calculated one from the Materials Project", "before_relaxation": {"space_group": "I4/mmm", "cell": {"a": 4.407, "c": 7.269}, "sites": [["Ba", "2a", 0, 0, 0], ["C", "4e", 0, 0, 0.413]]}}, "notes_on_the_results": {"notes": ["Relaxed BaC₂: space group I4/mmm, 3 atoms in the primitive cell, 23.03 Å³ per atom, 3.88 g/cm³", "Neighbours: Ba has 10 C (2 at 2.98 and 8 at 3.16 Å). C has 1 C at 1.25 Å and 5 Ba (1 at 2.98 and 4 at 3.16 Å).", "Formation energy: 0.001 eV per atom, from bcc Ba (space group Im-3m) and graphite (space group P6_3/mmc).", "Magnetism: no moments.", "r²SCAN had relaxed the crystal to 23.14 Å³ per atom.", "Band gap (PBE0): 3.60 eV, indirect, from a point near k = (0.35, 0, 0.57) to the zone-boundary point k = (0.5, 0.5, 0). The least direct gap is 4.20 eV, at the zone-boundary point k = (0.5, 0.5, 0). On this structure r²SCAN's gap is 1.92 eV, and its least direct gap is 2.63 eV. Here k is in the reciprocal axes of the conventional cell. PBE0 is meant for wide gaps. In our tests, those that it put under 5 eV were 0.5 eV too wide on average, though ZnO's and AgCl's were a little too narrow."]}, "run_times": {"this_calculation": ["r²SCAN single point, 4 runs (3 atoms): from 4 s (128 k-points, spin-polarised) to 7 s (600 k-points) on 4 vCPUs, summing to 22 s.", "r²SCAN relaxation (3 atoms, 128 k-points, 4 steps): 5 s on 4 vCPUs (Intel Xeon Platinum 8488C).", "PBE0 relaxation (3 atoms, 75 k-points, 4 steps): 6 s on 16 vCPUs (AMD EPYC).", "r²SCAN single point with band energies, 3 runs (3 atoms, 128 k-points): from 4 s (bands at 7 k-points) to 6 s (bands at 37 k-points) on 4 vCPUs (Intel Xeon), summing to 16 s.", "PBE0 single point with band energies (3 atoms, 128 k-points, bands at 3 k-points): 16 s on 16 vCPUs (Intel Xeon).", "Together these used 8.7 vCPU-minutes."]}}